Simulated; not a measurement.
{"material": "amorphous SiO₂/largely crystalline HfO₂ with an oxide layer of 50% Gd and 50% Tm", "family": "dipole layers between amorphous silica and largely crystalline hafnia", "design": {"dopant": "Tm", "codopant": "Gd", "share": 50}, "added_cations_1e14_per_cm2": {"Gd": 3.63, "Tm": 3.63}, "method": "Learned potentials made this structure. NEP89 quenched the two films, and PET-MAD relaxed them, and then, with every mass set to 25 u, melted the middle of the stack at 5000 K, held it at 3200 K for 4.5 ps, cooled it to 1400 K in 9 ps and then to 100 K, and relaxed it. r²SCAN in VASP at 420 eV (PAW, Γ point, dipole correction) then relaxed it for up to 12 steps, towards 0.12 eV/Å. Atoms tagged 0 stayed where the potentials put them, and those tagged 2 moved as one body. A threshold shift is the vacuum step of a blank, which is the same stack with a layer of HfO₂, less this stack's. The learned potential is poor for open 4f shells, so it melted Y in place of Gd, and only the DFT relaxation tells the two apart. There Gd is trivalent, with its 4f electrons held in the core, so their levels are left out of the gap. The learned potential is poor for open 4f shells, so it melted Lu in place of Tm, and only the DFT relaxation tells the two apart. There Tm is trivalent, with its 4f electrons held in the core, so their levels are left out of the gap. Our DFT code has no PAW file of Eu, Gd or Yb with 4f in the core, so VASP calculated these cells. The undoped ones are our DFT code's.", "check_against_measurements": "This method missed its check: for six elements, differences between mean shifts were 0.32 V off, where 0.25 was allowed and predicting no change gives 0.44. That supports a large change's direction, and not its size. The other quantities are unchecked. Measured with Gd alone, in other stacks: about −0.35 V from a cap of unknown dose, though +0.11 V without the gate's silicon overlayer (Caraveo-Frescas et al., Applied Physics Letters, 2012). No measured shift was compared for Tm.", "limits": "There is no silicon channel, gate metal or fixed charge, and the layer was put at the interface by hand. The potentials have no explicit long-range electrostatics. PET-MAD's energies favour large dipoles more than r²SCAN's do, so it probably exaggerates differences between layers. The slab's free faces can set its gap. The melt's height is fixed by an assumed volume for each oxide, which the added thickness mostly repeats.", "note": "This is one small glass. Its step scatters from glass to glass by 0.6 to 1.2 V, depending on the layer, so only the mean of many is a prediction. A state's shares are of its weight inside VASP's PAW spheres, and another division would give other shares.", "caution": "Some of these results are doubtful; see the notes after them.", "zero_of_the_shifts": "The blank only adds HfO₂ to HfO₂, which should shift nothing, yet its vacuum step lies 0.26 ± 0.05 V from that of the stack with no layer, for an unknown cause. So the zero of these shifts is unsure by about that much, and those from the blank were mostly more negative than the measured ones.", "threshold_shift_of_all_cells_V": {"mean": -0.281, "standard_error": 0.082, "cells": 128, "mean_from_the_stack_with_no_layer": -0.016}, "r2SCAN": {"vacuum_step_hafnia_less_silica_eV": -0.934, "slab_gap_eV": 4.15, "highest_filled_state_shares": {"Si": 0.0, "O": 0.91, "Hf": 0.04, "Gd": 0.02, "Tm": 0.03}, "lowest_empty_state_shares": {"Si": 0.0, "O": 0.15, "Hf": 0.85, "Gd": 0.0, "Tm": 0.0}, "threshold_shift_V": -0.907, "largest_force_left_eV_per_angstrom": 0.242, "dopants": {"Gd": {"effective_coordination_number": 5.65, "oxygen_bond_angstrom": 2.274, "share_of_its_oxygens_on_Si": 0.37, "share_of_its_oxygens_on_Hf": 0.63}, "Tm": {"effective_coordination_number": 5.79, "oxygen_bond_angstrom": 2.211, "share_of_its_oxygens_on_Si": 0.33, "share_of_its_oxygens_on_Hf": 0.71}}, "Si_O_Si_bridges": 42, "oxygens_on_one_Si": 12, "O_O_bonds": 0}, "structure_from_the_learned_potentials": {"cell_angstrom": [10.5, 10.5, 29.0], "elements": "Si O O O O Si Si O O O Si O Si O O Si Si O Si Si O O O O O O O Si O O Si O O O O O O O Si O Si Si O O Si O Si O O O O Si O O O O Si O O O Si O O Si O O Si O O Si Si Si O O O O Hf O O Hf Hf O O O O O Hf O O O O O Hf O O O Hf O O O O O O Hf O O Hf Hf Hf O O O O O Hf O O Hf Hf Hf O O Hf O O Hf O O O O Hf Hf O O Hf O Hf O Hf Hf O Hf Hf O Gd Tm Tm O O O Gd O Tm O O O Gd O O O Tm O O Gd", "tags": "11111010010010001101010101001101001111001001101010010010000111100101101111211121121112111212112221221111212212122111111222222121212211222212222211111111111111111111", "positions_angstrom": [[5.521, 0.725, 16.311], [0.724, 7.601, 16.489], [3.694, 7.798, 12.175], [5.479, 8.358, 18.261], [5.687, 3.11, 18.276], [1.683, 9.349, 5.876], [9.099, 7.056, 9.503], [3.358, 4.165, 8.472], [4.925, 0.256, 5.634], [8.602, 8.486, 10.125], [9.61, 0.079, 6.061], [5.833, 0.377, 8.101], [3.039, 2.184, 11.532], [0.012, 7.313, 8.753], [5.95, 8.423, 5.304], [5.747, 9.278, 8.371], [8.643, 1.99, 9.923], [2.43, 3.694, 11.876], [7.364, 8.308, 6.149], [6.274, 5.715, 12.81], [2.105, 6.207, 7.72], [10.396, 4.309, 12.103], [8.967, 1.576, 5.883], [7.684, 9.369, 12.523], [4.511, 8.769, 7.425], [5.33, 8.615, 9.883], [7.072, 8.589, 7.732], [4.584, 9.181, 5.831], [7.977, 0.596, 10.461], [1.737, 1.184, 11.874], [1.116, 0.447, 8.181], [4.246, 1.908, 12.49], [8.209, 4.13, 6.573], [3.106, 8.949, 5.153], [7.774, 5.065, 12.583], [1.731, 6.134, 12.646], [8.311, 3.407, 10.671], [5.47, 4.607, 13.659], [8.014, 2.541, 6.805], [8.266, 6.064, 8.473], [8.488, 9.718, 11.22], [0.682, 6.831, 7.348], [0.907, 7.991, 6.27], [2.872, 7.031, 14.891], [2.291, 7.255, 16.449], [1.533, 2.036, 8.166], [0.594, 0.602, 10.912], [8.243, 2.182, 8.377], [1.436, 5.222, 10.065], [2.145, 10.183, 7.188], [6.48, 2.259, 6.397], [2.457, 7.488, 13.294], [10.131, 0.107, 7.618], [10.202, 5.732, 6.692], [6.334, 9.874, 15.955], [7.892, 6.78, 5.979], [8.597, 5.654, 6.923], [3.987, 2.076, 7.206], [8.492, 9.428, 5.741], [9.27, 6.06, 10.753], [1.405, 4.908, 11.642], [3.696, 6.501, 9.808], [10.229, 1.802, 10.235], [5.31, 1.259, 6.838], [0.48, 10.253, 5.182], [3.388, 2.054, 9.93], [3.064, 2.584, 8.404], [1.244, 10.308, 9.664], [5.754, 6.365, 11.395], [2.675, 5.5, 9.039], [4.612, 7.393, 10.82], [8.877, 4.691, 11.486], [9.944, 5.423, 15.049], [3.871, 2.764, 19.899], [2.116, 9.319, 22.033], [9.002, 0.507, 17.852], [3.91, 9.53, 18.571], [6.376, 1.922, 15.661], [9.115, 9.319, 22.032], [0.046, 10.033, 14.233], [2.156, 6.727, 19.747], [3.867, 8.993, 23.846], [3.686, 8.037, 19.923], [7.527, 4.252, 16.477], [0.25, 0.205, 20.113], [2.112, 1.346, 21.832], [0.238, 4.031, 18.324], [0.491, 5.417, 20.059], [3.866, 5.456, 20.068], [5.615, 4.067, 22.032], [4.3, 4.285, 16.271], [9.116, 4.071, 22.035], [5.667, 6.951, 19.713], [0.836, 10.464, 15.959], [3.865, 1.3, 23.786], [0.364, 6.552, 23.796], [3.867, 10.432, 22.315], [9.322, 5.642, 18.068], [7.366, 6.551, 23.791], [2.117, 4.071, 22.03], [0.626, 7.983, 19.582], [7.338, 0.214, 20.09], [3.936, 0.241, 20.226], [5.644, 1.697, 19.78], [0.368, 3.741, 23.845], [7.403, 7.246, 16.182], [5.615, 7.846, 23.422], [0.365, 10.434, 22.316], [7.327, 4.251, 18.553], [7.364, 3.741, 23.847], [5.709, 5.672, 18.128], [0.365, 8.994, 23.845], [9.113, 1.347, 21.835], [5.442, 0.519, 17.998], [4.014, 4.27, 18.246], [7.458, 7.936, 19.86], [2.179, 3.232, 18.125], [9.061, 1.476, 19.728], [9.252, 6.981, 19.656], [9.115, 7.847, 23.422], [9.117, 6.598, 21.838], [3.867, 6.551, 23.794], [5.615, 2.595, 23.421], [5.613, 1.346, 21.835], [0.365, 1.301, 23.788], [2.141, 1.717, 19.793], [7.364, 8.992, 23.846], [9.199, 8.234, 17.989], [5.613, 6.594, 21.838], [2.497, 6.078, 17.67], [9.116, 2.596, 23.421], [2.115, 7.848, 23.425], [1.478, 8.755, 13.461], [7.415, 5.497, 20.16], [0.366, 5.186, 22.322], [5.616, 9.317, 22.029], [3.866, 5.184, 22.32], [7.366, 1.3, 23.792], [9.351, 6.827, 16.227], [7.366, 5.183, 22.32], [2.114, 6.598, 21.841], [2.116, 2.596, 23.417], [7.367, 10.434, 22.318], [3.865, 3.742, 23.845], [4.438, 2.849, 14.439], [6.028, 5.557, 15.799], [2.008, 1.702, 16.395], [2.242, 0.434, 18.257], [2.878, 8.592, 17.153], [10.063, 10.143, 11.768], [7.372, 9.377, 18.137], [9.28, 8.712, 14.92], [0.404, 9.56, 17.968], [7.354, 2.753, 20.085], [4.002, 0.983, 15.852], [0.173, 3.061, 16.489], [0.316, 3.581, 14.329], [9.718, 1.484, 14.358], [0.349, 2.72, 19.847], [2.257, 2.852, 14.653], [7.195, 8.665, 14.459], [8.966, 3.038, 18.31], [6.295, 6.886, 13.911], [8.558, 2.158, 16.229]]}, "structure_after_r2SCAN": {"cell_angstrom": [10.5, 10.5, 29.0], "elements": "Si O O O O Si Si O O O Si O Si O O Si Si O Si Si O O O O O O O Si O O Si O O O O O O O Si O Si Si O O Si O Si O O O O Si O O O O Si O O O Si O O Si O O Si O O Si Si Si O O O O Hf O O Hf Hf O O O O O Hf O O O O O Hf O O O Hf O O O O O O Hf O O Hf Hf Hf O O O O O Hf O O Hf Hf Hf O O Hf O O Hf O O O O Hf Hf O O Hf O Hf O Hf Hf O Hf Hf O Gd Tm Tm O O O Gd O Tm O O O Gd O O O Tm O O Gd", "tags": "11111010010010001101010101001101001111001001101010010010000111100101101111211121121112111212112221221111212212122111111222222121212211222212222211111111111111111111", "positions_angstrom": [[5.951, 0.378, 16.118], [1.105, 7.332, 16.286], [3.961, 7.676, 12.116], [5.916, 8.005, 18.021], [6.157, 2.77, 18.062], [1.683, 9.349, 5.876], [9.109, 7.032, 9.499], [3.358, 4.165, 8.472], [4.925, 0.256, 5.634], [8.586, 8.458, 10.072], [9.61, 0.079, 6.061], [5.833, 0.377, 8.101], [3.092, 2.046, 11.489], [0.012, 7.313, 8.753], [5.95, 8.423, 5.304], [5.747, 9.278, 8.371], [8.666, 1.969, 9.918], [2.476, 3.553, 11.886], [7.364, 8.308, 6.149], [6.366, 5.571, 12.661], [2.105, 6.207, 7.72], [10.508, 4.256, 12.046], [8.967, 1.576, 5.883], [7.697, 9.273, 12.45], [4.511, 8.769, 7.425], [5.403, 8.57, 9.851], [7.072, 8.589, 7.732], [4.584, 9.181, 5.831], [8.005, 0.576, 10.46], [1.753, 1.099, 11.867], [1.116, 0.447, 8.181], [4.39, 1.643, 12.26], [8.209, 4.13, 6.573], [3.106, 8.949, 5.153], [7.955, 5.094, 12.61], [1.963, 6.038, 12.536], [8.38, 3.387, 10.684], [5.659, 4.321, 13.361], [8.014, 2.541, 6.805], [8.266, 6.064, 8.473], [8.509, 9.674, 11.172], [0.682, 6.831, 7.348], [0.907, 7.991, 6.27], [3.224, 6.797, 14.734], [2.651, 6.926, 16.286], [1.533, 2.036, 8.166], [0.613, 0.524, 10.891], [8.243, 2.182, 8.377], [1.462, 5.147, 10.04], [2.145, 10.183, 7.188], [6.48, 2.259, 6.397], [2.761, 7.324, 13.202], [10.131, 0.107, 7.618], [10.202, 5.732, 6.692], [6.804, 9.547, 15.799], [7.892, 6.78, 5.979], [8.597, 5.654, 6.923], [3.987, 2.076, 7.206], [8.492, 9.428, 5.741], [9.354, 6.033, 10.727], [1.512, 4.821, 11.603], [3.753, 6.454, 9.775], [10.253, 1.736, 10.227], [5.31, 1.259, 6.838], [0.48, 10.253, 5.182], [3.381, 1.994, 9.886], [3.064, 2.584, 8.404], [1.287, 10.269, 9.637], [5.93, 6.227, 11.218], [2.675, 5.5, 9.039], [4.77, 7.295, 10.734], [9.002, 4.664, 11.48], [10.488, 5.081, 14.902], [4.35, 2.415, 19.674], [2.608, 8.972, 21.766], [9.495, 0.184, 17.657], [4.37, 9.188, 18.366], [6.776, 1.581, 15.446], [9.606, 8.972, 21.764], [0.365, 9.763, 14.087], [2.604, 6.403, 19.505], [4.358, 8.645, 23.578], [4.15, 7.692, 19.701], [7.945, 3.895, 16.247], [0.743, -0.121, 19.87], [2.603, 0.999, 21.564], [0.723, 3.71, 18.074], [0.972, 5.062, 19.814], [4.325, 5.121, 19.81], [6.107, 3.72, 21.764], [4.708, 3.904, 16.088], [9.608, 3.724, 21.767], [6.11, 6.61, 19.467], [1.167, 10.173, 15.794], [4.356, 0.953, 23.518], [0.856, 6.205, 23.529], [4.358, 10.084, 22.048], [9.786, 5.295, 17.822], [7.857, 6.204, 23.524], [2.608, 3.723, 21.762], [1.059, 7.619, 19.382], [7.814, -0.108, 19.863], [4.433, -0.102, 19.987], [6.13, 1.361, 19.55], [0.86, 3.394, 23.577], [7.839, 6.818, 15.906], [6.107, 7.499, 23.154], [0.856, 10.086, 22.048], [7.795, 3.906, 18.313], [7.856, 3.394, 23.579], [6.158, 5.318, 17.896], [0.856, 8.647, 23.577], [9.605, 1.0, 21.567], [5.889, 0.194, 17.794], [4.483, 3.882, 18.059], [7.892, 7.578, 19.645], [2.653, 2.869, 17.914], [9.551, 1.173, 19.487], [9.686, 6.615, 19.418], [9.606, 7.5, 23.155], [9.608, 6.251, 21.57], [4.358, 6.203, 23.526], [6.106, 2.248, 23.154], [6.104, 0.999, 21.568], [0.856, 0.953, 23.52], [2.609, 1.382, 19.557], [7.855, 8.645, 23.578], [9.635, 7.863, 17.777], [6.105, 6.247, 21.57], [2.827, 5.7, 17.443], [9.607, 2.248, 23.153], [2.606, 7.501, 23.158], [1.81, 8.609, 13.327], [7.913, 5.152, 19.905], [0.857, 4.838, 22.055], [6.108, 8.97, 21.762], [4.358, 4.837, 22.053], [7.858, 0.952, 23.525], [9.786, 6.476, 16.009], [7.858, 4.835, 22.052], [2.606, 6.251, 21.573], [2.607, 2.248, 23.15], [7.858, 10.086, 22.051], [4.357, 3.394, 23.578], [4.882, 2.47, 14.214], [6.402, 5.206, 15.61], [2.454, 1.332, 16.212], [2.723, 0.075, 18.054], [3.262, 8.22, 17.041], [10.107, 10.009, 11.698], [7.839, 9.059, 17.952], [9.63, 8.393, 14.684], [0.85, 9.214, 17.796], [7.839, 2.418, 19.832], [4.428, 0.545, 15.647], [0.654, 2.72, 16.265], [0.787, 3.198, 14.082], [10.091, 1.205, 14.13], [0.828, 2.382, 19.588], [2.714, 2.413, 14.455], [7.506, 8.294, 14.301], [9.451, 2.734, 18.088], [6.255, 6.687, 13.811], [8.995, 1.821, 16.02]]}, "notes_on_the_results": {"known_limit": "Where our DFT code holds a lanthanide's 4f shell in the core, it uses pslibrary's PAW files with an added f projector. That projector was set by agreement with VASP, so a repeat in VASP isn't wholly independent. "}, "run_times": ["melt and quench of 2 cells with the learned potential PET-MAD, 64 runs (164 atoms): 3,252 to 5,712 s each on 4 vCPUs (AMD EPYC, Intel Xeon).", "r²SCAN relaxation in VASP, 128 runs (164 atoms): 1,380 to 11,804 s each on 16 vCPUs (AMD EPYC, Intel Xeon).", "HSE06 single point in VASP, 4 runs (164 atoms): 1,364 to 2,276 s each on 16 vCPUs (AMD EPYC)."]}